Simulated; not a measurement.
{"formula": "TaNi9Al2", "space_group": "P4/mmm", "property": "relaxed structure and formation energy", "method": {"name": "r²SCAN", "program": "dft", "known_error": "On magnetic metals in our tests, it missed measured formation enthalpies by 0.08 eV per atom and volumes by 2% on average. Its competing phases and elements may have used any of our builds. Put on one zero, their energies agreed within 0.13 meV per atom in nine of ten, but about one magnetic run in fifty ended in another state."}, "notes": ["A learned potential took the relaxation's first steps, and DFT finished it. No distortion of lower symmetry was looked for, except any that an order of spins or orbitals brings, so the crystal may be unstable against one.", "The values with spin–orbit coupling rest on a further run, with no atom moved and the spins started along c. All the others leave it out.", "The hull is built from a list of measured and predicted phases of these elements, in the same method. Most of those were relaxed by a learned potential and then loosely by DFT, which in a few left the potential's cell as it was.", "In our tests the cohesive energies of 22 transition metals missed by 0.4 eV per atom on average, and a compound carries its elements' errors in proportion.", "The states at the Fermi level are averaged over about 0.1 eV.", "A label such as Ni1 counts that element's sites, in the structure's order.", "The formation energy is relative to bcc Ta, ferromagnetic fcc Ni and fcc Al.", "Our list of phases has no other structure of this formula, so none was compared.", "The relaxed crystal is itself among the listed phases, one from the Materials Project."], "caution": "Some of these results are doubtful; see the notes after them.", "values": {"formation_energy_eV_per_atom": -0.418, "energy_above_hull_meV_per_atom": 0, "cohesive_energy_eV_per_atom": 5.17, "band_gap_eV": 0.0, "states_at_fermi_level_per_eV_per_atom": 0.46, "unenhanced_sommerfeld_coefficient_mJ_per_K2_per_mol_of_atoms": 1.09, "density_g_per_cm3": 9.36, "volume_Å3_per_atom": 11.29, "magnetic_order": "ferromagnetic", "kind_of_order_is_decided_in_this_method": false, "net_moment_μB_per_formula_unit": 0.78, "formation_energy_with_spin_orbit_eV_per_atom": -0.419, "band_gap_with_spin_orbit_eV": 0.0, "states_at_fermi_level_with_spin_orbit_per_eV_per_atom": 0.46, "dimensions_of_bonding": 3, "is_polar": false, "nearest_neighbours_Å": {"Ni–Al": 2.47, "Ni–Ni": 2.49, "Ta–Ni": 2.53}, "neighbours": {"Ta": "12 Ni (4 at 2.53 and 8 at 2.55 Å) [cuboctahedron]", "Ni1": "4 Ta at 2.53 Å and 8 Ni at 2.55 Å [cuboctahedron]", "Ni2": "4 Al at 2.47 Å and 8 Ni (4 at 2.49 and 4 at 2.53 Å) [cuboctahedron]", "Ni3": "8 Ni (4 at 2.49 and 4 at 2.50 Å) and 4 Al at 2.53 Å [cuboctahedron]", "Ni4": "8 Ni (2 at 2.50, 4 at 2.53 and 2 at 2.55 Å), 2 Al at 2.52 Å and 2 Ta at 2.55 Å [cuboctahedron]", "Al": "12 Ni (4 at 2.47, 4 at 2.52 and 4 at 2.53 Å) [cuboctahedron]"}, "shortest_distances_of_other_pairs_Å": {"Al–Al": 3.4, "Ta–Ta": 3.58, "Ta–Al": 3.59}, "lowest_mixture_of_other_formulas": [{"formula": "TaNi6Al", "space_group": "P4/mmm", "share_of_atoms": 0.667, "formation_energy_eV_per_atom": -0.413, "structure_is_by_analogy": true}, {"formula": "Ni3Al", "space_group": "Pm-3m", "share_of_atoms": 0.333, "formation_energy_eV_per_atom": -0.424, "structure_is_from": "the Materials Project"}], "energy_above_that_mixture_meV_per_atom": -1}, "structure": {"cell": {"a": 3.579, "c": 10.576}, "sites": [["Ta", "1a", 0, 0, 0], ["Ni", "1c", 0.5, 0.5, 0], ["Ni", "2e", 0, 0.5, 0.5], ["Ni", "2h", 0.5, 0.5, 0.3365], ["Ni", "4i", 0, 0.5, 0.1715], ["Al", "2g", 0, 0, 0.339]], "relaxed_in": "r²SCAN", "before_relaxation": {"source": "a calculated one from the Materials Project", "space_group": "P4/mmm", "cell": {"a": 3.576, "c": 10.572}, "sites": [["Ta", "1a", 0, 0, 0], ["Ni", "1c", 0.5, 0.5, 0], ["Ni", "2e", 0, 0.5, 0.5], ["Ni", "2h", 0.5, 0.5, 0.3366], ["Ni", "4i", 0, 0.5, 0.1718], ["Al", "2g", 0, 0, 0.3392]]}}, "notes_on_the_results": {"notes": ["The magnetic order is undecided, since the lowest states are too close to rank with confidence. DFT often gives a metal weak moments that the real one lacks, so this one's may not be real."]}, "run_times": {"relaxation_and_ground_state": ["The learned potential PET-OMat, first guess at the structure, which DFT may not use (12 atoms): 8 s on 4 vCPUs (Intel Xeon).", "r²SCAN single point, 7 runs (12 atoms): from 9 s (256 k-points, light settings) to 57 s (256 k-points, spin-polarised, light settings) on 4 vCPUs (AMD EPYC), summing to 3.1 min.", "r²SCAN single point, 10 runs (spin-polarised): from 13 s to 65 s (both of those: 24 atoms, 128 k-points, light settings) on 16 vCPUs (AMD EPYC), summing to 4.8 min.", "r²SCAN relaxation (12 atoms, 288 k-points, spin-polarised, 5 steps): 14 s on 16 vCPUs (AMD EPYC).", "r²SCAN single point with band energies (12 atoms, 784 k-points, bands at 164 k-points, spin-polarised): 22 s on 16 vCPUs (AMD EPYC).", "r²SCAN single point with density of states (12 atoms, 128 k-points, 1,024-point k-mesh for the density of states, spin-polarised): 15 s on 16 vCPUs (AMD EPYC).", "r²SCAN+SOC single point with density of states (12 atoms, 128 k-points, 1,024-point k-mesh for the density of states): 34 s on 16 vCPUs (AMD EPYC).", "Together these used 1.9 vCPU-hours."]}}